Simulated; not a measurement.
{"formula": "CaMn(SeO4)2", "space_group": "R-3", "property": "relaxed structure and formation energy", "method": {"name": "r²SCAN+U (U = 1.7 eV on Mn)", "program": "dft", "known_error": "On oxides and halides with a U in our tests, it missed measured formation enthalpies by 0.03 eV per atom and volumes by 1% on average. Its competing phases and elements may have used any of our builds. Put on one zero, their energies agreed within 0.13 meV per atom in nine of ten, but about one magnetic run in fifty ended in another state."}, "notes": ["The hull is built from a list of measured and predicted phases of these elements, in the same method. Most of those were relaxed by a learned potential and then loosely by DFT, which in a few left the potential's cell as it was.", "The energies of the metals with a U, and of O₂, F₂ and Cl₂, each have a shift that is fitted to measured formation enthalpies.", "A label such as O1 counts that element's sites, in the structure's order.", "The formation energy is relative to fcc Ca, Mn's fitted energy, trigonal Se and O₂'s fitted energy.", "Our list of phases has no other structure of this formula, so none was compared.", "In our tests on oxides of divalent Mn or Ni, the gap in r²SCAN with a U was mostly too narrow, by up to 1.8 eV.", "r²SCAN+U can choose the wrong magnetic order, or give one to a crystal that really has none."], "caution": "Some of these results are doubtful; see the notes after them.", "structure": {"cell": {"a": 4.966, "c": 21.238}, "sites": [["Ca", "3a", 0, 0, 0], ["Mn", "3b", 0, 0, 0.5], ["Se", "6c", 0, 0, 0.2509], ["O", "6c", 0, 0, 0.3283], ["O", "18f", -0.0181, 0.3084, 0.2284]], "relaxed_in": "r²SCAN+U (U = 1.7 eV on Mn)", "before_relaxation": {"source": "a guess, made by putting other elements into a known structure and scaling its cell", "space_group": "R-3", "cell": {"a": 4.986, "c": 22.232}, "sites": [["Ca", "3a", 0, 0, 0], ["Mn", "3b", 0, 0, 0.5], ["Se", "6c", 0, 0, 0.2434], ["O", "6c", 0, 0, 0.3188], ["O", "18f", 0.005, 0.3266, 0.2232]]}}, "values": {"formation_energy_eV_per_atom": -1.515, "energy_above_hull_meV_per_atom": 125, "band_gap_eV": 2.8, "gap_is_direct": false, "least_direct_gap_eV": 3.02, "density_g_per_cm3": 4.18, "volume_Å3_per_atom": 12.6, "magnetic_order": "ferromagnetic", "kind_of_order_is_decided_in_this_method": false, "net_moment_μB_per_formula_unit": 5.0, "dimensions_of_bonding": 3, "is_polar": false, "nearest_neighbours_Å": {"Se–O": 1.64, "Mn–O": 2.2, "Ca–O": 2.76}, "neighbours": {"Ca": "12 O (6 at 2.76 and 6 at 2.87 Å) [CaO₁₂ cuboctahedron]", "Mn": "6 O at 2.20 Å [MnO₆ octahedron]", "Se": "4 O (1 at 1.64 and 3 at 1.65 Å) [SeO₄ tetrahedron]", "O1": "1 Se at 1.64 Å and 3 Ca at 2.87 Å", "O2": "1 Se at 1.65 Å, 1 Mn at 2.20 Å (Se–O–Mn 122°) and 1 Ca at 2.76 Å"}, "lowest_mixture_of_other_formulas": [{"formula": "CaSeO4", "space_group": "Cmce", "share_of_atoms": 0.5, "formation_energy_eV_per_atom": -1.914, "structure_is_from": "the Materials Project"}, {"formula": "Mn(SeO3)2", "space_group": "P2_1/c", "share_of_atoms": 0.375, "formation_energy_eV_per_atom": -1.211, "structure_is_from": "the Materials Project"}, {"formula": "MnO2", "space_group": "P4_2/mnm", "share_of_atoms": 0.125, "formation_energy_eV_per_atom": -1.836, "structure_is_from": "the Materials Project"}], "energy_above_that_mixture_meV_per_atom": 125}, "notes_on_the_results": {"notes": ["DFT reaches this structure both by itself and after a learned potential has taken the relaxation's first steps. No distortion of lower symmetry was looked for, except any that an order of spins or orbitals brings, so the crystal may be unstable against one.", "The lowest orders that were compared lie within 1 meV per magnetic atom of each other, so in this method the crystal would order only below about 10 K, if at all, unless other pairs of spins couple more strongly.", "Through its 12 O, Ca shares edges with 6 Ca and 6 Se, and corners with 6 Mn. Through its 6 O, Mn shares corners with 6 Ca and 6 Se. Through its 4 O, Se shares edges with 3 Ca, and corners with 3 Mn.", "The magnetic order is undecided, since the lowest states are too close to rank with confidence.", "The gap depends on the order: in r²SCAN+U and on the same k-points, another state, with opposed spins and no net moment, has a gap that is 0.13 eV wider.", "Occupations of the d shells' natural orbitals, out of 1 for each spin, with U = 1.7 eV on Mn: Mn, majority 1.00 × 3, 0.99 × 2 and minority 0.08 × 2, 0.03, 0.02 × 2.", "The band gap is indirect, from the zone-boundary point k = (0.5, 0, 0.5) to Γ. Both edges of the gap belong to the majority spin. The least direct gap within one spin lies at Γ. Here k is in the reciprocal axes of the conventional cell."]}, "run_times": {"relaxation_and_ground_state": ["The learned potential PET-OMat, first guess at the structure, which DFT may not use (12 atoms): 10 s on 4 vCPUs (AMD EPYC).", "r²SCAN+U single point, 7 runs (spin-polarised): from 4 s (12 atoms, 48 k-points, light settings) to 10 s (24 atoms, 25 k-points, light settings) on 4 vCPUs (AMD EPYC), summing to 51 s.", "r²SCAN+U single point, 4 runs (spin-polarised): from 6 s (12 atoms, 256 k-points) to 11 s (24 atoms, 32 k-points, light settings) on 16 vCPUs, summing to 33 s.", "r²SCAN+U relaxation, 2 runs (12 atoms, spin-polarised): 7 s (49 k-points, 5 steps) and 8 s (81 k-points, 7 steps) on 16 vCPUs (AMD EPYC).", "r²SCAN+U single point with band energies, 2 runs (12 atoms, 256 k-points, spin-polarised): 8 s (bands at 12 k-points) and 15 s (bands at 69 k-points) on 16 vCPUs.", "Together these used 23 vCPU-minutes."]}}